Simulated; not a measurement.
{"formula": "PbTeO3", "space_group": "P4_1", "property": "point defect", "of": {"defect": "C on O's site", "site": ["O", "4a", 0.1215, 0.4773, 0.5976]}, "method": {"name": "r²SCAN supercell at one k-point, searched from several starting structures in PBEsol, corrected for its size, and set against HSE06's band edges", "program": "VASP 6.6.1, with our DFT code for the band edges and the permittivity, and pydefect 0.10.1 for the correction", "known_error": "Twenty-four acceptors' levels were 0.26 eV from measured ones on average, and mostly too deep; formation energies were 0.5 eV off for Schottky and Frenkel pairs, nearly all in halides, and a like calculation of neutral oxygen vacancies was 0.8 eV off."}, "notes": ["The band edges are HSE06's, by our DFT code, 3.8 eV apart. Aligned by the mean electrostatic potential, HSE06's valence-band top lies 0.46 eV below r²SCAN's, and its conduction-band bottom 0.20 eV above r²SCAN's, whose gap is 3.16 eV with the supercell's settings. These values leave out spin–orbit coupling, which narrows the ground state's gap by 0.19 eV. Unless it is said below, a deep level stays put while those edges move, so its depth changes by that edge's shift.", "Only the nearest neighbours are listed, so longer bonds may be left out.", "The remaining notes are on the crystal's structure and ground state.", "The gap in r²SCAN is typically 20 to 30% too narrow, by our tests.", "With spin–orbit coupling a gap in r²SCAN is usually too narrow, so it needn't be nearer the real one than the gap without."], "caution": "Some of these results are doubtful; see the notes after them.", "structure": {"cell": {"a": 5.363, "c": 11.998}, "sites": [["Pb", "4a", 0.2442, 0.2441, 0], ["Te", "4a", 0.2497, 0.2562, 0.4913], ["O", "4a", 0.018, 0.6143, 0.3387], ["O", "4a", 0.0634, 0.8801, 0.9521], ["O", "4a", 0.1215, 0.4773, 0.5976]], "relaxed_in": "r²SCAN", "starting_structure": "a calculated one from the Materials Project"}, "values": {"stable_charges": null, "transition_levels": null, "formation_energy_with_fermi_level_at_valence_band_top_eV": null, "formation_energy_with_fermi_level_in_mid_gap_eV": null}, "ground_state": {"method": "r²SCAN", "program": "our DFT code", "energy_above_hull_meV_per_atom": 0, "magnetic_order": "none"}, "notes_on_the_results": {"notes": ["Charges from +4 to −2 were calculated, in a supercell of 80 atoms whose images lie 10.7 Å apart. There, at one mean-value k-point, away from Γ, VASP relaxed 24 defect structures with PBEsol, and then, with r²SCAN, the best at each charge that the defect held. A relaxation stops, often at its first step in the second functional, once it is predicted to gain under 4 meV more in the first or 8 meV in the second, and that gain is counted. One that runs out of steps may have up to 50 meV left. The size correction (after Kumagai and Oba) uses a static permittivity of 22 to 28 by axis. Of three sites it is on the one that is lowest at a charge of −2, by 0.05 and 0.11 eV in PBEsol. Its other charges were started only there, and on another site its levels may differ.", "The defect's levels aren't settled, since at a charge of +3 a run didn't finish or didn't settle, and at a charge of +4 the whole cell rearranged. Started from the same rearrangement, the perfect supercell gains nothing that matters in PBEsol, so the rearrangement is the defect's own, and reaches too far for this cell.", "The study goes on without counting those runs of the defect, so none of the numbers below is settled. That leaves no calculated state at a charge of +4, though one there may be stable. It may lie far lower, so any formation energy below may be far too high, and any charge beyond those that were calculated is a guess. As the Fermi level rises through the gap, the defect's charge goes from +3 to +1, then 0, then −2. (+3/+1) lies 1.57 eV above the valence-band top and 2.25 eV below the conduction-band bottom. It takes more than one electron at once (negative U), and there the charge +2 lies 0.23 eV higher. (+1/0) lies 1.84 eV above the valence-band top and 1.98 eV below the conduction-band bottom. (0/−2) isn't settled: at a charge of −1, the search for a trapped hole found only one that has at most a quarter of its orbital on any one atom, and whose depth this method can't give. Such a carrier can still be a small polaron that one atom shares with its neighbours. By r²SCAN or r²SCAN+rVV10, with the self-interaction taken out, most that we examined had over two thirds of their orbital on seven atoms. Whatever that state's energy, the charges 0 and −2 cross 2.84 eV above the valence-band top and 0.98 eV below the conduction-band bottom. The charge of 0 may not be stable at all, since the state at a charge of −1 may lie lower.", "At a charge of −2, it has 1 O at 1.34 Å and 1 Te at 2.05 Å, where O had 1 Te at 1.87 Å, and lies 1.5 Å off the site, and one Te atom has moved 0.8 Å off its site. At a charge of 0, it has 1 O at 1.19 Å, where O had 1 Te at 1.87 Å (of which 1 Te is now 2.36 Å away), and lies 1.7 Å off the site, and one Te atom has moved 0.9 Å off its site. At a charge of +1, with one unpaired electron and 70% of the atoms' spin on one Te, one C and one O, it has 1 O at 1.18 Å, where O had 1 Te at 1.87 Å (of which 1 Te is now 2.23 Å away), and lies 1.7 Å off the site, and one Te atom has moved 0.8 Å off its site. At a charge of +3, with one unpaired electron and 62% of the atoms' spin on one C, one Te and one O, it has 1 O at 1.18 Å, where O had 1 Te at 1.87 Å (of which 1 Te is now 2.42 Å away), and lies 1.4 Å off the site, and one O atom has moved 2.6 Å off its site.", "Formation energy, not settled: 5.46 eV with the Fermi level in mid-gap (0.48 eV at the valence-band top and 3.50 eV at the conduction-band bottom), under the conditions of growth that favour the defect most, with chemical potentials, counted from the elements at 0 K, of −1.38 eV for C and −1.69 eV for O, in equilibrium with solid Pb₂Te₃O₈ from the Materials Project, solid PbTe from the Materials Project and solid PbCO₃ from the Materials Project.", "At a charge of +1 the defect can capture an electron from the conduction-band bottom, which frees 1.98 eV. Its luminescence isn't settled, since its levels aren't, so these numbers are only for information. The atoms then move, by 5.9 amu^½ Å in mass-weighted distance, and give 0.81 eV to phonons, so the emission peaks at 1.17 eV. Of that relaxation, 0.25 eV is the correction for the cell's size, mostly for the ions' polarisation beyond it. The motion and its forces are only those within the cell. By the forces that set off that motion, the phonons' mean energy is 82 meV, and so the Huang–Rhys factor is 9.9. That makes the band 0.61 eV wide at half its height in the cold, and 0.63 eV at 300 K. The two states' parabolas cross 0.42 eV up, which is the classical barrier to capture without light. Any error in HSE06's gap passes into these energies.", "At a charge of +4 and +3 at least one starting structure didn't settle, or rearranged the whole cell, and is left out.", "These further numbers aren't settled. A state at a charge of +4 isn't counted, since the whole cell rearranged. A state at a charge of −1 isn't counted, since a carrier might trap itself more deeply. If they are counted, then by r²SCAN's own states, at +4, +3, +2, +1, 0, −1 and −2, (+4/+1) lies 1.73 eV above the valence-band top, (0/−1) lies 1.08 eV below the conduction-band bottom and (−1/−2) lies 0.88 eV below the conduction-band bottom. At a charge of −1 the search for a trapped hole found one that is bound by 2.75 eV, but only 23% of it lies on its leading atom. The distortion that traps the hole costs 0.66 eV, so that its light would peak at 0.42 eV."]}, "run_times": {"this_property": ["Our DFT code, r²SCAN single point (20 atoms, 36 k-points): 16 s on 4 vCPUs (Intel Xeon 6975P-C).", "Our DFT code, HSE06 single point with band energies (20 atoms, 16 k-points, bands at 3 k-points): 86 s on 16 vCPUs (Intel Xeon).", "Our DFT code, r²SCAN single point with band energies (20 atoms, 64 k-points, bands at 4 k-points): 12 s on 4 vCPUs (AMD EPYC 9R45).", "Our DFT code, r²SCAN DFPT Γ-point phonons, permittivity and Born charges with their ground state (20 atoms, 36 k-points, further k-points of its own for the field's response): 4.5 min on 4 vCPUs (Intel Xeon Platinum 8375C).", "pydefect, finite-size charge corrections, 35 runs: 1 to 5 s each on 4 vCPUs, summing to 88 s.", "Its runs, timed or not, include those on the perfect crystal, and any on an element, but not those behind its hull of competing phases."]}}